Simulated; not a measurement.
{"fragment": "Ti(CH3CH(CH3)O)2", "formula": "TiC6H14O2", "face": "γ-TiAl(110)", "about": "Part of a network of reactions for the thermal atomic layer deposition of TiAl on itself. The slab was cut from the crystal at rev-vdW-DF2's lattice (a = 2.808, c = 4.064 Å), and is 8.4 Å thick, with its lowest 57% of atoms held and Al outermost. Its indices are those of the usual four-atom cell, whose a is √2 times that one. In rev-vdW-DF2 it had the lowest surface energy, by only 1 to 3%, of 8 endings of 5 low-index faces that aren't polar, each in its smallest cell, at chemical potentials midway between those of the film's equilibria with its two neighbouring solids. In rev-vdW-DF2's tests of this slab with Cl, CO and an adatom, a finer k-mesh than the energies' moved an energy of adsorption by up to 0.02 eV (1.3%), a wider cell (where the site was the same) by 0.02 eV (1.4%), and more held layers by 0.09 eV (6.0%), where the percentages are of those energies' mean size. The film is taken to be this form of the crystal, though it may grow in another, or be amorphous. The clean slab has no moment in rev-vdW-DF2, but r²SCAN+rVV10 has a magnetic state that is 5 meV an atom lower, which isn't used.", "method": "Plane-wave PAW DFT. rev-vdW-DF2 made the structures and vibrations, from starts that learned potentials proposed, and r²SCAN+rVV10, optB88-vdW and RPBE are single points on those structures. optB88-vdW is close kin to rev-vdW-DF2, so their agreement shows little, and RPBE has no dispersion, so it binds large fragments too weakly. A star marks what is adsorbed. Each fragment is alone in its cell on a clean face, where a film that grows is crowded and rough. Energies are electronic, with no zero-point energy unless they say so. The slab is Al48Ti36, with its lowest 48 atoms held, in a cell of 1.37 nm² by 27.5 Å, with a dipole correction. Its k-mesh is 2×2 shifted for structures and 3×3 for energies, which are extrapolated from a Gaussian smearing of 0.2 eV. Each energy had a search for lower electronic states. rev-vdW-DF2's also tested for a magnet, and the other methods have spin only where it found one. Free molecules and solids were relaxed in rev-vdW-DF2 too, in cells and meshes of their own, and each method has one cutoff for them and the slab. Atoms count as bonded within 1.22 times the sum of their covalent radii plus 0.1 Å, and hollows of different stacking aren't told apart. Wavenumbers are with the slab held still, so by the reduced mass the stretch of a bond to one of its atoms is too low, by up to about half where that atom is much the lighter.", "search": "The learned potential PET-MAD relaxed 112 starts, which were made by docking it at random sites. It then tried 96 changes to the lowest. Another learned potential relaxed 144 more starts. DFT relaxed 5 of the proposed structures.", "known_errors": ["Against 9 binding energies of H, O and small molecules on Ru, Rh and Ir, derived from measurements, the mean absolute error was 0.33 eV (29% of the mean size) in rev-vdW-DF2, 0.49 (43%) in r²SCAN+rVV10, 0.33 (29%) in optB88-vdW and 0.29 (25%) in RPBE. In rev-vdW-DF2, all of them were too strong. RPBE's error is mostly that of NH₃ and two alkanes, which it binds too weakly or not at all. In rev-vdW-DF2, 7 differences between them of over 0.2 eV (0.61 on average) were 25% off, and 100% had the right sign. So rev-vdW-DF2 missed our pass mark (0.2 eV and 25%, with differences under 50% off and 85% right in sign). Trends between faces are barely tested. No measured case had a halogen, a precursor or a large ligand, or was on Mo or a compound.", "In all 26 whole reactions that were checked against tabulated enthalpies (of metal halides, carbonyls and RuO₄), all four methods put the way from the gaseous precursor to the film too far uphill, by a mean 1.6 to 1.9 eV a molecule (47% to 57% of the mean size). Their spread doesn't show this error, and how it's shared among the steps is unknown.", "A random 75 early fragments were searched again, about three times as hard and from another seed. In rev-vdW-DF2 that found a state over 0.1 eV lower (3% of a mean formation energy) in 6 of them, by at most 0.8 eV. The larger ones among them had had about 50 to 65 starts on PET-MAD, where later ones have 112."], "formation_energy_eV": {"reaction": "Ti(solid) + 6 CH4(g) + 2 H2O(g) → Ti(CH3CH(CH3)O)2* + 7 H2(g)", "rev-vdW-DF2": 0.4, "r²SCAN+rVV10": 0.63, "optB88-vdW": 0.08, "RPBE": 2.61, "range": "2.53 eV, 272% of their mean size (0.55 eV without RPBE)", "signs": "agree"}, "in_rev-vdW-DF2": {"bonded": "Ti to 4 Al and 1 Ti; O to 1 Al (×2)", "bonds_to_the_slab_Å": {"Ti1–Ti(s)": [2.6], "Ti1–Al(s)": [2.79, 2.79, 2.81, 2.82], "O12–Al(s)": [1.92], "O23–Al(s)": [1.92]}, "own_bonds_Å": {"C2–C6": 1.52, "C6–C8": 1.52, "Ti1–O12": 1.98, "C6–O12": 1.45, "C13–C17": 1.52, "C17–C19": 1.52, "Ti1–O23": 1.98, "C17–O23": 1.45}, "bader_charge_e": -0.61, "bader_charges_e": {"Ti1": 1.05, "C2": 0.02, "C6": 0.47, "C8": 0.01, "O12": -1.32, "C13": 0.01, "C17": 0.47, "C19": 0.02, "O23": -1.32}, "work_function_eV": {"clean": 4.29, "with_it": 3.38}, "d_band_centre_of_the_bonded_atoms_when_clean_eV": 1.13, "moment_of_the_cell_μB": 0.39, "largest_move_of_a_slab_atom_Å": 0.17, "poses_and_their_eV_above_it_on_the_structures_mesh": [["Ti to 4 Al and 1 Ti; O to 1 Al (×2)", 0.0], ["Ti to 4 Al and 1 Ti; O to 1 Al (×2)", 0.04], ["Ti to 4 Al and 1 Ti; O to 1 Al (×2)", 0.06]], "structure_Å": "Ti1 0.00 0.00 1.28; C2 2.71 2.36 3.61; H3 2.92 1.41 4.14; H4 2.71 3.18 4.35; H5 3.51 2.54 2.89; C6 1.36 2.28 2.91; H7 1.18 3.23 2.36; C8 0.20 2.03 3.85; H9 0.35 1.10 4.43; H10 -0.75 1.96 3.29; H11 0.10 2.86 4.56; O12 1.42 1.23 1.91; C13 -0.27 -2.02 3.88; H14 -0.39 -1.07 4.43; H15 0.68 -2.01 3.33; H16 -0.22 -2.83 4.62; C17 -1.44 -2.24 2.94; H18 -1.30 -3.21 2.42; C19 -2.80 -2.22 3.62; H20 -2.85 -3.02 4.38; H21 -3.60 -2.39 2.89; H22 -2.97 -1.25 4.12; O23 -1.43 -1.21 1.91; Ti(s) 0.00 0.00 -1.33; Al(s) -2.13 -1.40 0.13; Al(s) 2.08 -1.42 0.01; Al(s) -2.07 1.42 0.00; Al(s) 2.13 1.41 0.14"}, "doubts": ["Some of these results are doubtful; see the notes after them."], "notes_on_the_results": {"doubts": ["It has a moment, but r²SCAN+rVV10 would make the whole slab a magnet. So that method ran without spin, and its energy includes rev-vdW-DF2's change with spin, of -0.01 eV.", "It has a moment in RPBE that differs from rev-vdW-DF2's by over 2 μB, so that energy may include the slab's own magnetism."]}, "run_times": ["a search for a fragment's poses with the learned potential PET-MAD (107 atoms): 825 s on 16 vCPUs (AMD EPYC).", "relaxations with a learned potential, and not DFT (107 atoms): 30 s on one shared H100.", "rev-vdW-DF2 relaxation of a slab, 6 runs (84 to 107 atoms): 24 to 1,925 s each on 16 vCPUs (AMD EPYC, Intel Xeon).", "rev-vdW-DF2 single point on a slab, with a search for lower electronic states, 3 runs (84 to 107 atoms): 22 to 315 s each on 16 vCPUs (AMD EPYC).", "r²SCAN+rVV10 single point on a slab, with a search for lower electronic states, 2 runs (84 to 107 atoms): 122 to 185 s each on 16 vCPUs (AMD EPYC).", "optB88-vdW single point on a slab, with a search for lower electronic states (84 atoms): 37 s on 16 vCPUs (AMD EPYC).", "RPBE single point on a slab, with a search for lower electronic states (84 atoms): 27 s on 16 vCPUs (AMD EPYC).", "rev-vdW-DF2 single point on a slab, with a search for lower electronic states (107 atoms): 380 s on 32 vCPUs (Intel Xeon).", "rev-vdW-DF2 force constants of an adsorbate by finite differences in the DFT code, 4 runs (107 atoms): 882 to 1,784 s each on 16 vCPUs (AMD EPYC, Intel Xeon).", "optB88-vdW single point on a slab, with a search for lower electronic states (107 atoms): 502 s on 32 vCPUs (Intel Xeon).", "RPBE single point on a slab, with a search for lower electronic states (107 atoms): 766 s on 32 vCPUs (Intel Xeon)."]}